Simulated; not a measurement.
{"material": "amorphous B₅₇Si₄₃ at 2.421 g/cm³", "nominal_atomic_percent": {"B": 57.0, "Si": 43.0}, "how_its_cells_were_made": "Learned potentials (NEPs) cooled 6 melts of about 100 atoms (starting temperature 2300 to 2600 K) at 5.1 to 5.8 K/ps, at the stated density. Of several coolings of each, the amorphous one of lowest energy was annealed by the learned potential PET-MAD. The amorphous ones were 6 from NEP89. VASP, in r²SCAN+rVV10 without spin, then relaxed each glass's atoms at 0 K. Springs hindered gas molecules from forming while it was hot. The density is an input. So fast a quench leaves far more dangling bonds than a real film has, and the composition may really crystallise or unmix.", "cell": "Number 3 of 6. One cell's values scatter about the glass's.", "atoms_in_the_cell": {"B": 56, "Si": 42}, "structure": {"method": "A learned potential's quench, last relaxed in r²SCAN+rVV10 by our DFT code.", "cubic_cell_side_angstrom": 10.698, "positions_angstrom": {"B": [[5.73, 1.98, 3.26], [9.86, 1.47, 5.27], [7.56, 7.98, 6.73], [8.06, 5.5, 9.63], [10.29, 6.24, 3.92], [6.47, 2.88, 9.9], [1.82, 10.14, 1.83], [9.72, 2.91, 4.28], [6.66, 6.72, 9.11], [6.55, 6.69, 7.26], [2.53, 7.87, 3.69], [10.32, 8.22, 3.33], [3.57, 10.41, 1.83], [4.64, 4.42, 7.16], [7.24, 8.53, 9.59], [10.33, 2.22, 0.28], [4.55, 9.24, 0.86], [10.01, 8.37, 8.42], [7.14, 2.66, 5.94], [5.06, 6.0, 6.53], [8.95, 8.58, 9.81], [6.39, 0.39, 3.42], [10.27, 6.79, 7.66], [6.08, 6.52, 2.43], [5.59, 4.13, 0.02], [8.87, 2.76, 5.88], [6.14, 3.12, 4.59], [10.58, 9.21, 9.79], [7.26, 1.58, 2.42], [8.01, 7.14, 10.34], [4.81, 2.59, 0.02], [8.0, 3.72, 4.51], [6.47, 8.3, 8.07], [9.52, 9.82, 0.29], [2.91, 9.74, 0.37], [8.99, 0.1, 4.67], [8.2, 9.06, 8.1], [8.16, 1.07, 5.98], [9.3, 8.08, 6.85], [6.08, 1.33, 5.02], [9.43, 0.82, 0.21], [9.17, 5.33, 8.13], [7.12, 7.02, 3.66], [7.46, 5.41, 8.0], [7.46, 4.2, 10.63], [8.62, 2.73, 2.94], [0.81, 7.62, 4.25], [1.3, 8.51, 2.65], [2.75, 9.63, 3.27], [2.11, 7.45, 5.39], [8.4, 6.37, 6.73], [7.3, 10.61, 4.78], [9.66, 1.29, 3.48], [6.97, 3.21, 3.06], [8.14, 0.13, 3.16], [5.55, 7.77, 3.68]], "Si": [[10.13, 9.11, 5.29], [6.93, 8.64, 5.02], [3.19, 2.29, 9.51], [0.91, 5.69, 0.47], [2.94, 10.62, 9.28], [4.74, 9.72, 7.87], [9.9, 6.48, 9.67], [5.11, 9.57, 2.82], [0.78, 10.54, 8.34], [3.61, 5.93, 8.05], [6.37, 4.61, 1.8], [6.46, 3.65, 7.67], [8.2, 0.37, 7.87], [4.65, 4.42, 5.1], [3.05, 8.98, 6.4], [0.47, 4.44, 4.42], [8.45, 5.79, 4.76], [1.38, 3.27, 0.09], [9.84, 5.7, 2.04], [4.63, 7.23, 1.14], [6.12, 9.9, 10.53], [0.64, 0.31, 6.01], [9.04, 3.64, 1.2], [5.0, 5.92, 9.93], [9.99, 1.58, 8.94], [4.28, 1.68, 1.83], [9.85, 3.51, 7.52], [4.21, 7.2, 5.09], [1.28, 8.58, 0.51], [4.48, 0.92, 6.22], [6.24, 1.09, 8.98], [2.66, 0.09, 4.95], [2.65, 6.41, 2.09], [0.48, 1.06, 2.05], [2.24, 2.7, 2.23], [8.94, 9.21, 2.17], [7.97, 7.1, 1.64], [1.25, 3.94, 6.6], [7.41, 1.21, 0.43], [2.7, 4.52, 3.59], [1.47, 6.28, 6.94], [3.35, 2.92, 7.21]]}}, "density": {"method": "It's an input.", "g_per_cm3": 2.42}, "pressure": {"method": "The static pressure at that density, in r²SCAN+rVV10 by our DFT code.", "known_error": "It was within 1.5 GPa of VASP's in 19 films. It depends on the quench, and isn't a prediction of a deposited film's stress.", "gpa": -4.2}, "thermal_conductivity": {"method": "Calculated by the harmonic theory of Allen and Feldman, in r²SCAN+rVV10 without spin, by our plane-wave PAW DFT code. That relaxed the cell's atoms again at its volume, to 0.003 eV/Å, and found its force constants by perturbation theory, at 500 eV and the k-point (¼, ¼, ¼). They were interpolated to 4×4×4 wavevectors. The long-ranged forces of the Born charges are left out in this cell, where the filled and empty levels at that k-point, which may be a defect's, lie within 0.5 eV, and the levels there are smeared by 0.05 eV. A mode's diffusivity sums its couplings to the others by the heat flux, and we gave that sum's delta function a Gaussian's standard deviation of 1.5 meV, which is four spacings of the lower half of the modes. The modes have Bose–Einstein statistics, and the structure is frozen at every temperature. Anharmonicity, the long free paths of sound waves, any electrons' heat and a film's interfaces are left out.", "known_error": "It failed its check, and can read far too low. For 17 films of silicon nitride, silicon and carbon at room temperature, it gave a median 0.7 of the measured value, and 0.4 to 1.0 for eight in ten. It told them apart no better than one constant does. Hydrogenated silicon came out at a third of the measured value, and a bulk diamond-like carbon at under a tenth. Three carbon films read 0.8 to 1.5 at room temperature, and 0.4 to 0.9 at 100 K.", "cautions": ["Some of these results are doubtful; see the notes after them."], "at_300_k_w_per_m_k": 0.784, "along_x_y_and_z_at_300_k_w_per_m_k": [0.776, 0.782, 0.794], "by_temperature_w_per_m_k": {"100 K": 0.391, "150 K": 0.563, "200 K": 0.671, "250 K": 0.739, "300 K": 0.784, "400 K": 0.835, "500 K": 0.862, "600 K": 0.877}, "notes_on_the_results": {"cautions": ["In this cell, halving or doubling the Gaussian changes the value at 100 K by 13%."]}}, "run_times": ["r²SCAN+rVV10 relaxation, perturbation theory and Allen–Feldman sums in our DFT code (98 atoms): 370 s on 16 vCPUs (AMD EPYC)."]}